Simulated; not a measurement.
{"what": "The passage of one Pt atom through monolayer h-BN with a 21.8° tilt boundary of pentagons and heptagons, with B–B bonds.", "series": ["Metals through monolayer h-BN with a 21.8° tilt boundary of pentagons and heptagons, with B–B bonds (the metal changes)", "Pt through openings in monolayer h-BN (the opening changes)"], "method": "Plane-wave PAW DFT in our DFT code, with a smooth cutoff about 570 eV, Gaussian smearing of 0.01 eV, a dipole correction and a search for lower electronic states at each minimum and top. Structures, and every value that names no other method, are from r²SCAN+rVV10 on Γ alone, at its own lattice constant. The values of HSE06+rVV10, rev-vdW-DF2, RPBE are single points at those structures, and not their own minima or saddles. HSE06's rVV10 has our DFT code's own fitted damping. RPBE has no dispersion. The periodic cell is neutral, with one guest, and the sheet free-standing, with no substrate, metal film or field. Energies are static, with no zero-point or thermal terms, and with collinear spin and no spin–orbit coupling.", "search": "The learned potential PET-MAD-S 1.6 proposed the structures: it dropped the atom on up to ten spots of each face (or of one, where they're alike) and put it at 16 random places in the sheet, all within 2.3 Å of the defect's middle, and relaxed 15 ways through, of which 3 had their minima relaxed in DFT. The minima and tops given here were then relaxed in r²SCAN+rVV10, with every atom free and the cell fixed, the tops by a climbing elastic band. The atom was also dropped into the widest channel in r²SCAN+rVV10 itself. The path is the lowest over all those hops, which may be joined through copies by symmetry. Hops that looked far lower than the highest weren't climbed. No path was tried on which the atom stays behind in place of one of the sheet's, so a lower route may exist.", "lab_check": "The barriers are unchecked, as we found no measured one for a metal's passage through a known opening. Against related measurements, mostly on supported sheets or bulk crystals, r²SCAN+rVV10 missed two of our marks. Taking a top under the free atom's energy plus 0.3 eV as passable, it gave 4 of 5 reported outcomes (3 of them inferred with DFT's help), but not the only one that was blocked, Au at bilayer silica. For K on graphene it gave a binding 46% (0.46 eV) stronger, and a height just over 7% lower, than those on graphite, against marks of 25% and 7%. It met our marks on 6 bond lengths in graphene's holes (1.2% off on average; 4 are EXAFS fits of N-doped carbon powders) and on adatoms' sites and magnetism (5 of 6 right, but not Co's site).", "known_errors": "The search can miss a lower path or minimum. A second one, with other random starts and twice the effort, moved 5 of 58 random cases' barriers by over 0.1 eV: one down by 0.4 eV (53%), and four up by 8 to 14%. Another learned potential led DFT to a barrier over 0.1 eV lower in 2 of 27 (by 4 to 5%), and to such a deeper minimum in 1 of 28 (by 7% of its binding). Cells about twice as large moved 10 barriers by 0.05 eV on average (1.5% of their mean, but 45% of the smallest), and their binding energies by up to 7%, though the cases that depend most on the k-mesh weren't among them. In 4 cases VASP, on the same structures, differed by up to 0.02 eV in the barrier (at most 8%) and up to 0.13 eV in the binding energy (29% of that one).", "definitions": "A minimum counts if the guest has pulled none of the sheet's atoms from its place and lies within 3.1 Å of the defect's axis, or else only where no other was found. A landing is the lowest such one that an atom dropped from that side relaxed into, which can lie within the sheet, or at which the proposed paths stopped at over 0.5 Å from the middle on that side, if the way from there has the same top. A barrier is the path's top over that landing, so it leaves out the energy to get away again afterwards. The binding energy is the free atom's and the empty sheet's, less that of the deepest minimum that counts, which needn't lie on the path. A height is over the sheet's middle plane, as that lies about the atom. The solid metal is fcc Pt.", "empty_sheet": {"cell": "B48N48", "unstrained_lattice_constant_A": 2.499, "faces_are_alike": false, "widest_straight_channel_radius_to_the_nuclei_A": 1.59, "buckling_A": 2.13, "cell_moment_muB": {"r²SCAN+rVV10": 0.0, "HSE06+rVV10": 0.0, "rev-vdW-DF2": 0.0, "RPBE": 0.0}, "highest_filled_and_lowest_empty_level_from_the_upper_vacuum_eV": {"r²SCAN+rVV10": [-5.38, -2.06], "HSE06+rVV10": [-5.95, -1.81]}, "about": "The cell holds two opposed boundaries, 9.7 Å apart, and its sides were relaxed before the guest came. The second has the other element's like bonds, and the levels can be its."}, "free_atom_moment_muB": {"r²SCAN+rVV10": 2.0, "HSE06+rVV10": 2.0, "rev-vdW-DF2": 2.0, "RPBE": 2.0}, "energies": {"barrier_from_above_eV": {"r²SCAN+rVV10": 3.26, "HSE06+rVV10": 3.34, "rev-vdW-DF2": 3.3, "RPBE": 3.29}, "barrier_from_below_eV": {"r²SCAN+rVV10": 3.27, "HSE06+rVV10": 3.33, "rev-vdW-DF2": 3.31, "RPBE": 3.33}, "binding_energy_eV": {"r²SCAN+rVV10": 3.73, "HSE06+rVV10": 3.26, "rev-vdW-DF2": 3.77, "RPBE": 3.15}, "top_over_the_free_atom_eV": {"r²SCAN+rVV10": -0.47, "HSE06+rVV10": 0.07, "rev-vdW-DF2": -0.45, "RPBE": 0.18}, "deepest_minimum_over_the_solid_metal_eV": {"r²SCAN+rVV10": 2.38}, "top_over_the_solid_metal_eV": {"r²SCAN+rVV10": 5.64}, "deepest_minimum_over_an_adatom_on_the_perfect_sheet_eV": {"r²SCAN+rVV10": -2.02, "HSE06+rVV10": -1.71, "rev-vdW-DF2": -1.98, "RPBE": -2.13}, "top_over_an_adatom_on_the_perfect_sheet_eV": {"r²SCAN+rVV10": 1.24, "HSE06+rVV10": 1.62, "rev-vdW-DF2": 1.33, "RPBE": 1.2}}, "agreement": {"barrier_from_above": "The 4 functionals span 0.08 eV (2% of r²SCAN+rVV10's value), and agree on the sign.", "binding_energy": "The 4 functionals span 0.62 eV (17% of r²SCAN+rVV10's value), and agree on the sign.", "top_over_the_free_atom": "The 4 functionals span 0.65 eV (138% of r²SCAN+rVV10's value), and differ in sign."}, "rates": {"about": "log₁₀ of the passages a second of an atom at the upper landing, by Arrhenius's law with an assumed, and not calculated, attempt frequency of 10¹³ per second. It leaves out getting away on the far side, and the atom's leaving by easier ways.", "at_100_C": {"r²SCAN+rVV10": -31.0, "HSE06+rVV10": -32.1, "rev-vdW-DF2": -31.6, "RPBE": -31.4, "spread_in_decades": 1.1}, "at_400_C": {"r²SCAN+rVV10": -11.4, "HSE06+rVV10": -12.0, "rev-vdW-DF2": -11.7, "RPBE": -11.6, "spread_in_decades": 0.6}}, "landing_from_above": {"height_A": 2.1, "nearest_neighbours_A": {"B": [1.97, 1.97]}, "guest_hirshfeld_moment_muB": 0.0, "guest_bader_charge_e": -0.94, "sheet_bonds_opened": ["B–B from 1.66 to 2.18 Å"], "largest_move_of_a_sheet_atom_A": 0.58, "cell_moment_muB": {"r²SCAN+rVV10": 0.0, "HSE06+rVV10": 0.0, "rev-vdW-DF2": 0.0, "RPBE": 0.0}, "highest_filled_and_lowest_empty_level_from_the_upper_vacuum_eV": {"r²SCAN+rVV10": [-5.25, -2.52], "HSE06+rVV10": [-5.73, -2.32]}}, "landing_from_below": {"height_A": -2.1, "nearest_neighbours_A": {"B": [1.97, 1.97]}, "guest_hirshfeld_moment_muB": 0.0, "guest_bader_charge_e": -0.94, "sheet_bonds_opened": ["B–B from 1.66 to 2.18 Å"], "largest_move_of_a_sheet_atom_A": 2.59, "cell_moment_muB": {"r²SCAN+rVV10": 0.0, "HSE06+rVV10": 0.0, "rev-vdW-DF2": 0.0, "RPBE": 0.0}, "highest_filled_and_lowest_empty_level_from_the_upper_vacuum_eV": {"r²SCAN+rVV10": [-5.33, -2.59], "HSE06+rVV10": [-5.84, -2.43]}}, "top_of_the_path": {"height_A": 0.32, "nearest_neighbours_A": {"B": [1.95, 1.99, 2.05, 2.32], "N": [1.97]}, "guest_hirshfeld_moment_muB": 0.0, "guest_bader_charge_e": -0.71, "sheet_bonds_opened": ["B–B from 1.66 to 2.38 Å", "B–N from 1.52 to 3.24 Å"], "largest_move_of_a_sheet_atom_A": 1.96, "cell_moment_muB": {"r²SCAN+rVV10": 0.0, "HSE06+rVV10": 0.0, "rev-vdW-DF2": 0.0, "RPBE": 0.0}, "highest_filled_and_lowest_empty_level_from_the_upper_vacuum_eV": {"r²SCAN+rVV10": [-5.5, -2.56], "HSE06+rVV10": [-6.07, -2.33]}, "energy_of_bending_the_sheet_alone_eV": 8.62}, "path": {"about": "From above to below, in r²SCAN+rVV10. Energies count from the landing from above, and the images' include the smearing's entropy.", "steps": [{"minimum_eV": 0.0, "height_A": 2.1, "nearest_neighbours_A": {"B": [1.97, 1.97]}}, {"hop": "climbed", "top_eV": 3.26, "images_height_A": [2.1, 1.45, 1.3, 0.32, -0.56, -0.75, -1.07, -1.17, -1.14], "images_eV": [0.0, 2.83, 2.92, 3.26, 3.09, 3.02, 2.92, 2.69, 2.59], "images_cell_moment_muB": [0, 0, 0, 0, 0, 0, 0, 0, 0]}, {"minimum_eV": 2.59, "height_A": -1.14, "nearest_neighbours_A": {"B": [2.02, 2.06, 2.08], "N": [2.03]}}, {"hop": "climbed", "top_eV": 2.83, "images_height_A": [-1.14, -1.2, -1.44, -1.77, -2.04, -2.09, -2.1], "images_eV": [2.59, 2.62, 2.83, 1.63, 0.21, 0.02, 0.0], "images_cell_moment_muB": [0, 0, 0, 0, 0, 0, 0]}, {"minimum_eV": 0.0, "height_A": -2.1, "nearest_neighbours_A": {"B": [1.97, 1.97]}}], "crosses_this_far_from_the_axis_A": 0.3, "higher_paths_tops_eV": [3.73]}, "structures": {"about": "Cartesian positions in Å, from r²SCAN+rVV10, of the guest and of 24 of the sheet's atoms about its way.", "cell": [[13.252, 0.0, 0.0], [0.0, 19.331, 0.0], [0.0, 0.0, 14.0]], "empty": ["N 2.84 1.18 1.08", "B 0.93 -3.14 0.40", "B 1.44 0.83 1.02", "B 1.44 -0.83 1.02", "N 0.45 -1.79 0.70", "B 3.67 0.00 1.03", "N 2.84 -1.18 1.08", "N 2.35 -3.44 0.35", "B 3.33 -2.42 0.64", "B -0.96 -1.41 0.66", "N -3.78 -1.18 1.08", "B -3.30 -2.42 0.64", "N -1.87 -2.55 0.48", "B -2.95 0.00 1.03", "N -1.51 0.00 0.80", "N -3.78 1.18 1.08", "B -3.30 2.42 0.64", "N 0.00 -4.20 0.11", "B -1.41 -3.88 0.17", "N -1.87 2.55 0.48", "B -1.41 3.88 0.17", "N 0.45 1.79 0.70", "B -0.96 1.41 0.66", "B 0.93 3.14 0.40"], "landing_from_above": ["Pt 0.90 -0.02 3.08", "N 2.86 1.19 1.24", "B 0.94 -3.11 0.31", "B 1.45 1.08 1.55", "B 1.45 -1.10 1.53", "N 0.46 -1.80 0.76", "B 3.66 0.00 1.14", "N 2.86 -1.20 1.22", "N 2.36 -3.40 0.25", "B 3.33 -2.38 0.59", "B -0.95 -1.40 0.70", "N -3.79 -1.18 1.09", "B -3.30 -2.41 0.61", "N -1.87 -2.53 0.44", "B -2.95 0.00 1.05", "N -1.51 0.00 0.84", "N -3.79 1.17 1.11", "B -3.30 2.40 0.64", "N 0.00 -4.16 -0.02", "B -1.41 -3.86 0.09", "N -1.87 2.53 0.47", "B -1.41 3.86 0.14", "N 0.46 1.79 0.78", "B -0.95 1.40 0.72", "B 0.94 3.11 0.35"], "landing_from_below": ["Pt 0.90 0.00 -3.09", "N 2.86 1.20 -1.24", "B 0.94 -3.11 -0.34", "B 1.45 1.09 -1.55", "B 1.45 -1.09 -1.55", "N 0.46 -1.80 -0.78", "B 3.66 0.00 -1.16", "N 2.86 -1.20 -1.24", "N 2.36 -3.40 -0.29", "B 3.33 -2.39 -0.62", "B -0.96 -1.40 -0.73", "N -3.78 -1.18 -1.11", "B -3.30 -2.41 -0.64", "N -1.87 -2.53 -0.47", "B -2.95 0.00 -1.07", "N -1.51 0.00 -0.85", "N -3.78 1.18 -1.11", "B -3.30 2.41 -0.63", "N 0.00 -4.16 -0.02", "B -1.41 -3.86 -0.12", "N -1.87 2.53 -0.46", "B -1.41 3.86 -0.12", "N 0.46 1.80 -0.78", "B -0.96 1.40 -0.73", "B 0.94 3.11 -0.34"], "top_of_the_path": ["Pt -0.15 -0.25 0.75", "N 2.77 1.03 0.86", "B 1.06 -3.22 -1.23", "B 1.39 0.92 1.01", "B 1.36 -0.97 -0.43", "N 0.58 -1.88 -1.25", "B 3.59 -0.02 0.25", "N 2.80 -1.04 -0.39", "N 2.48 -3.42 -1.06", "B 3.38 -2.32 -0.69", "B -0.62 -1.72 -0.49", "N -3.67 -1.16 0.67", "B -3.17 -2.34 -0.01", "N -1.78 -2.57 -0.47", "B -3.03 0.02 1.34", "N -1.72 0.27 1.83", "N -3.94 1.14 1.43", "B -3.43 2.46 1.42", "N 0.05 -4.24 -1.12", "B -1.35 -3.92 -0.84", "N -2.00 2.74 1.57", "B -1.48 4.04 1.24", "N 0.41 1.87 1.62", "B -1.14 1.61 1.73", "B 0.90 3.23 1.32"]}, "run_times": ["relaxation with r²SCAN+rVV10 in our DFT code (2 atoms): 4 s on 8 vCPUs (AMD EPYC).", "starting structures, relaxed by the learned potential PET-MAD-S 1.6 (96 atoms): 117 s on 4 vCPUs (AMD EPYC).", "relaxation with r²SCAN+rVV10 in our DFT code (96 atoms): 33 s on 16 vCPUs (AMD EPYC).", "r²SCAN+rVV10 relaxations in our DFT code, with searches for lower electronic states, 15 runs (96 to 97 atoms): 25 to 485 s each on 16 vCPUs (AMD EPYC, Intel Xeon).", "a search for resting places and paths, by the learned potential PET-MAD-S 1.6 (97 atoms): 4,078 s on 8 vCPUs (AMD EPYC).", "r²SCAN+rVV10 climbing elastic band in our DFT code, with a search for lower electronic states at its top, 7 runs (97 atoms): 284 to 694 s each on 16 vCPUs (AMD EPYC).", "single points in our DFT code, with searches for lower electronic states, by r²SCAN+rVV10, rev-vdW-DF2, RPBE, 5 runs (1 to 97 atoms): 101 to 229 s each on 16 vCPUs (AMD EPYC, Intel Xeon).", "HSE06+rVV10 single point in our DFT code, started from r²SCAN+rVV10's, with searches for lower electronic states, 5 runs (1 to 97 atoms): 19 to 45 s each on one H200.", "single points in our DFT code, with searches for lower electronic states, by r²SCAN+rVV10 (96 atoms): 111 s on 16 vCPUs (AMD EPYC).", "r²SCAN+rVV10 relaxation of the solid metal in our DFT code (1 atoms): 10 s on 8 vCPUs (AMD EPYC)."]}